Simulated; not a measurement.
{"formula": "V6Mo5Ge", "space_group": "Immm", "property": "orbital make-up of the electronic states", "method": {"name": "r²SCAN, with Löwdin's projections of the states", "program": "our DFT code", "known_error": "In our tests on 61 crystals, our DFT code and VASP agreed within 0.05 eV on a centre and 1 point on a share nine times in ten, but another choice of orbitals often changes a share by 10 to 60% of itself, and typically moves a centre by 0.1 eV, or by 0.3 for an early metal's d and 0.7 for a metal's p."}, "notes": ["Our DFT code projects the states on free atoms' orbitals, made orthogonal by Löwdin's method, and our own script averages over energy, so counts and shares are approximate.", "A shell's centre is the mean energy of the middle 80% of its filled states, over all its element's atoms, and its marks are the means around their 10% and 90% points. Its count includes its share of the bonds, so a formally empty shell has one too.", "Energies are from the Fermi level, and states are counted down to −17 eV. A shell may have gaps between its marks, so its centre is a mean and needn't be a level. Weight in a distant band can pull a mark far out, and the centre too.", "Densities of states are of both spins, and are converged to about 5%, except beside narrow peaks and in dips. Those at the Fermi level are averaged over about 0.1 eV, so beside a steep edge they take in its tail.", "The rest of the states lies in shells that aren't named, such as most elements' outer s, or in no orbital, as between the atoms. Most metals' empty p shells aren't projected on, so their neighbours' counts and shares take in part of that weight."], "values": {"filled_shells": {"V 3d": {"electrons_per_atom": 3.9, "centre_eV": -1.81, "lower_mark_eV": -3.8, "upper_mark_eV": -0.4}, "Mo 4d": {"electrons_per_atom": 5.4, "centre_eV": -2.31, "lower_mark_eV": -4.0, "upper_mark_eV": -0.7}, "Ge 4s": {"electrons_per_atom": 1.4, "centre_eV": -9.77, "lower_mark_eV": -10.3, "upper_mark_eV": -5.2}, "Ge 4p": {"electrons_per_atom": 3.1, "centre_eV": -3.94, "lower_mark_eV": -5.5, "upper_mark_eV": -1.4}}, "states_at_the_fermi_level_per_eV_per_atom": 0.61, "mean_states_per_eV_per_atom_in_ranges_from_the_fermi_level": {"−1.5 to 0 eV": 1.11, "−0.3 to 0 eV": 0.76, "0 to 0.3 eV": 0.58, "0 to 1.5 eV": 0.7}, "shares_at_the_fermi_level_percent": {"V 3d": 55, "Mo 4d": 24, "Ge 4p": 3, "Ge 4s": 1, "the rest": 18}, "states_at_the_fermi_level_per_eV_per_atom_of_its_element": {"V 3d": 0.68, "Mo 4d": 0.35, "Ge 4s": 0.037, "Ge 4p": 0.2}}, "structure": {"cell": {"a": 4.295, "b": 6.125, "c": 12.973}, "sites": [["V", "4g", 0, 0.2397, 0], ["V", "8l", 0, 0.2528, 0.3314], ["Mo", "2b", 0, 0.5, 0.5], ["Mo", "4i", 0, 0, 0.1689], ["Mo", "4j", 0.5, 0, 0.3403], ["Ge", "2c", 0.5, 0.5, 0]], "relaxed_in": "r²SCAN", "starting_structure": "a calculated one from the Alexandria database"}, "ground_state": {"method": "r²SCAN", "program": "our DFT code", "energy_above_hull_meV_per_atom": 44, "magnetic_order": "none"}, "notes_on_the_results": {"notes": ["Within 1.5 eV of the Fermi level the density of states, per eV and atom and averaged over about 0.1 eV, is highest (1.41) at −0.80 eV. Within 1.5 eV of the Fermi level it is lowest (0.57) at +1.15 eV."]}, "run_times": {"this_property": ["Our DFT code, r²SCAN single point with density of states (12 atoms, 9×9×9 k-mesh, 16×16×16 k-mesh for the density of states): 58 s on 16 vCPUs (AMD EPYC)."]}}